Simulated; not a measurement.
{"material": "amorphous Sn₇₂Ga₂₈ oxide", "nominal_atomic_percent": {"Ga": 9.79, "O": 65.03, "Sn": 25.17}, "how_its_cells_were_made": "The learned potential PET-MAD-S 1.6 cooled 6 melts of about 102 atoms (starting temperature 3200 to 3600 K) at 71 to 78 K/ps, with its pressure corrected to DFT's, to 45% of their starting temperature, and then to 300 K in a few ps. VASP, in r²SCAN+rVV10 without spin, then relaxed each glass's atoms and volume at 0 K. Springs kept the hot anions from pairing. So fast a quench leaves more disorder than a real glass has, and the composition may really crystallise or unmix.", "cell": "Number 4 of 6. One cell's values scatter about the glass's.", "atoms_in_the_cell": {"Ga": 10, "O": 67, "Sn": 26}, "structure": {"method": "A learned potential's quench, last relaxed in r²SCAN+rVV10 by our DFT code.", "cubic_cell_side_angstrom": 10.812, "positions_angstrom": {"Ga": [[10.6, 10.27, 9.64], [2.67, 3.24, 5.85], [1.93, 5.19, 0.98], [8.12, 9.94, 7.37], [0.58, 3.08, 3.2], [4.88, 10.21, 10.0], [1.5, 1.23, 7.61], [0.53, 5.59, 5.31], [0.86, 2.36, 0.08], [8.0, 0.5, 10.41]], "O": [[1.31, 4.36, 6.52], [9.12, 4.04, 1.9], [6.19, 10.06, 7.8], [5.36, 0.54, 5.22], [7.18, 4.89, 0.17], [3.5, 4.43, 1.95], [0.99, 3.59, 1.46], [0.26, 6.1, 0.8], [7.02, 4.59, 8.15], [9.93, 6.57, 5.98], [10.27, 3.47, 10.06], [8.08, 5.68, 3.64], [4.18, 4.25, 5.46], [5.21, 2.89, 0.33], [3.89, 4.03, 8.24], [5.36, 8.3, 5.37], [10.0, 9.77, 6.62], [2.87, 4.46, 10.38], [4.34, 1.0, 2.69], [0.9, 5.39, 8.89], [8.3, 7.15, 1.25], [7.34, 3.36, 5.46], [9.77, 10.32, 3.99], [7.96, 8.32, 3.84], [3.09, 1.83, 6.85], [9.82, 2.36, 4.16], [0.95, 8.53, 5.16], [1.19, 9.56, 1.94], [1.62, 2.53, 9.04], [3.59, 9.65, 6.93], [8.02, 2.16, 9.29], [8.03, 1.75, 1.07], [9.26, 4.31, 7.22], [6.2, 0.35, 10.81], [8.81, 10.3, 9.1], [6.45, 3.24, 2.65], [2.42, 6.95, 10.33], [5.79, 2.44, 7.35], [1.26, 0.34, 5.89], [6.62, 5.95, 5.99], [10.52, 7.59, 3.24], [4.36, 8.57, 9.36], [1.24, 10.49, 8.56], [8.07, 8.23, 6.53], [6.65, 7.2, 8.43], [3.13, 9.62, 3.57], [10.73, 4.84, 3.73], [2.2, 3.38, 4.1], [10.61, 1.99, 7.23], [3.81, 9.79, 0.76], [2.14, 6.36, 4.57], [2.82, 6.98, 2.08], [6.45, 8.61, 0.16], [0.95, 1.21, 2.71], [8.26, 0.87, 6.51], [5.18, 6.27, 0.26], [2.56, 1.53, 0.4], [9.07, 6.58, 9.21], [4.16, 0.85, 9.02], [5.32, 5.64, 3.29], [4.19, 6.43, 7.39], [5.59, 8.23, 2.76], [6.66, 10.65, 2.82], [10.72, 8.77, 10.56], [8.76, 10.07, 1.11], [10.61, 0.8, 0.17], [1.33, 7.66, 7.98]], "Sn": [[6.04, 1.45, 1.72], [7.22, 6.86, 10.32], [5.07, 9.91, 3.98], [1.56, 9.3, 6.89], [8.23, 6.23, 7.31], [2.67, 0.23, 1.98], [10.1, 0.8, 5.56], [9.64, 8.41, 5.05], [0.25, 7.09, 9.73], [2.88, 5.78, 8.75], [3.97, 7.82, 0.54], [5.46, 4.62, 1.41], [9.67, 6.02, 2.3], [7.36, 8.92, 1.93], [4.8, 0.69, 7.06], [8.19, 3.65, 3.75], [5.13, 8.27, 7.46], [3.65, 2.66, 9.83], [10.36, 10.69, 2.08], [6.51, 6.96, 4.27], [0.1, 3.76, 8.14], [3.44, 5.1, 3.78], [1.72, 8.12, 3.35], [5.42, 4.56, 6.99], [7.8, 2.73, 7.33], [8.48, 3.41, 0.05]]}}, "density": {"method": "The volume that VASP's r²SCAN+rVV10 gave after the learned potential's quench.", "known_error": "It was 4% from the measured density (root mean square) in 45 oxide glasses and dense films.", "g_per_cm3": 6.38}, "thermal_conductivity": {"method": "Calculated by the harmonic theory of Allen and Feldman, in r²SCAN+rVV10 without spin, by our plane-wave PAW DFT code. That relaxed the cell's atoms again at its volume, to 0.003 eV/Å, and found its force constants by perturbation theory, at 500 eV and Γ. They were interpolated to 4×4×4 wavevectors, with the long-ranged forces of the Born charges. A mode's diffusivity sums its couplings to the others by the heat flux, and we gave that sum's delta function a Gaussian's standard deviation of 1.1 meV, which is four spacings of the lower half of the modes. The modes have Bose–Einstein statistics, and the structure is frozen at every temperature. Anharmonicity, the long free paths of sound waves, any electrons' heat and a film's interfaces are left out.", "known_error": "It usually reads low, and it failed its check on films. For about 55 bulk oxide glasses at room temperature, it gave a median 0.8 of the measured value, and 0.65 to 1.1 for eight in ten. About a quarter of those were measured as diffusivities, which we multiplied by our own heat capacities. For 19 oxide and nitride films the median was 0.8 too, but that range was 0.5 to 1.6, and it predicted the changes between one laboratory's films no better than assuming none. In–Zn and In–Ga–Zn oxides read 0.45 to 0.75, and no oxide of Hf or Zr could be checked. Other temperatures are nearly unchecked, and the cold values can be much lower still, as Si₃N₄'s was at 100 K.", "cautions": ["Some of these results are doubtful; see the notes after them."], "at_300_k_w_per_m_k": 0.897, "along_x_y_and_z_at_300_k_w_per_m_k": [0.889, 0.936, 0.866], "by_temperature_w_per_m_k": {"100 K": 0.476, "150 K": 0.642, "200 K": 0.758, "250 K": 0.84, "300 K": 0.897, "400 K": 0.968, "500 K": 1.01, "600 K": 1.03}, "notes_on_the_results": {"cautions": ["In this cell, some interpolated modes away from Γ are imaginary, and are left out."]}}, "dielectric_response": {"method": "Perturbation theory in r²SCAN+rVV10 by our DFT code, on a shifted 2×2×2 mesh, with the ions' part from the harmonic modes at Γ. One soft mode can dominate that part in a cell.", "known_error": "These weren't themselves checked against measurements. In 356 oxide cells both constants were a median 2% above those of a method in VASP, whose static constant erred by about 25% against measured oxides. That one was 1.6 to 1.8 times too high for five of nine films with much La or Zr, and only 0.4 to 0.6 of the four highest measured constants, those of Nb₂O₅, SrTa₂O₆, LaLuO₃ and a bismuth borate.", "electronic_dielectric_constant": 4.2, "static_dielectric_constant": 16.6, "mean_born_charges_e": {"Ga": 3.08, "O": -2.08, "Sn": 4.16}}, "run_times": ["r²SCAN+rVV10 relaxation, perturbation theory with a field and Allen–Feldman sums in our DFT code (103 atoms): 597 s on 16 vCPUs (AMD EPYC)."]}